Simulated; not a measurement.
{"formula": "LaYSc4", "space_group": "Cmcm", "property": "relaxed structure and formation energy", "method": {"name": "r²SCAN", "program": "dft", "known_error": "On alloys and other crystals with few anions or none in our tests, it missed measured formation enthalpies by 0.05 eV per atom and volumes by 1.5% on average. Its competing phases and elements may have used any of our builds. Put on one zero, their energies agreed within 0.13 meV per atom in nine of ten, but about one magnetic run in fifty ended in another state."}, "notes": ["A learned potential took the relaxation's first steps, and DFT finished it. No distortion of lower symmetry was looked for, except any that an order of spins or orbitals brings, so the crystal may be unstable against one.", "The hull is built from a list of measured and predicted phases of these elements, in the same method. Most of those were relaxed by a learned potential and then loosely by DFT, which in a few left the potential's cell as it was.", "In our tests the cohesive energies of 22 transition metals missed by 0.4 eV per atom on average, and a compound carries its elements' errors in proportion.", "The states at the Fermi level are averaged over about 0.1 eV.", "A label such as Sc1 counts that element's sites, in the structure's order.", "The formation energy is relative to double hcp La, hcp Y (ferromagnetic in r²SCAN, unlike the real metal; the moments lower that metal by about 40 meV per Y atom) and hcp Sc (ferromagnetic in r²SCAN, unlike the real metal; the moments lower that metal by about 40 meV per Sc atom).", "Our list of phases has no other structure of this formula, so none was compared."], "caution": "Some of these results are doubtful; see the notes after them.", "structure": {"cell": {"a": 6.58, "b": 18.801, "c": 5.441}, "sites": [["La", "4c", 0, 0.1224, 0.25], ["Y", "4c", 0, 0.6268, 0.25], ["Sc", "8g", 0.2455, 0.4582, 0.25], ["Sc", "8g", 0.2486, 0.2913, 0.25]], "relaxed_in": "r²SCAN", "before_relaxation": {"source": "a calculated one from the Alexandria database", "space_group": "Cmcm", "cell": {"a": 6.598, "b": 18.653, "c": 5.382}, "sites": [["La", "4c", 0, 0.1236, 0.25], ["Y", "4c", 0, 0.6268, 0.25], ["Sc", "8g", 0.2458, 0.4582, 0.25], ["Sc", "8g", 0.2487, 0.2915, 0.25]]}}, "values": {"formation_energy_eV_per_atom": 0.1, "energy_above_hull_meV_per_atom": 100, "cohesive_energy_eV_per_atom": 3.93, "band_gap_eV": 0.0, "states_at_fermi_level_per_eV_per_atom": 1.26, "unenhanced_sommerfeld_coefficient_mJ_per_K2_per_mol_of_atoms": 2.97, "density_g_per_cm3": 4.02, "volume_Å3_per_atom": 28.05, "magnetic_order": "antiferromagnetic", "kind_of_order_is_decided_in_this_method": true, "net_moment_μB_per_formula_unit": 0.0, "dimensions_of_bonding": 3, "is_polar": false, "nearest_neighbours_Å": {"Sc–Sc": 3.13, "La–Y": 3.29}, "neighbours": {"La": "2 Y at 3.29 Å and 12 Sc (2 at 3.51, 4 at 3.54 and 6 at 3.57 Å)", "Y": "2 La at 3.29 Å and 12 Sc at 3.51 to 3.56 Å", "Sc1": "5 Sc (3 at 3.14, 1 at 3.23 and 1 at 3.35 Å), 3 La (1 at 3.51 and 2 at 3.54 Å) and 3 Y (2 at 3.54 and 1 at 3.56 Å)", "Sc2": "5 Sc at 3.13 to 3.31 Å, 3 Y (1 at 3.51 and 2 at 3.53 Å) and 3 La at 3.57 Å"}, "lowest_mixture_of_other_formulas": [{"formula": "Sc", "share_of_atoms": 0.667}, {"formula": "La", "share_of_atoms": 0.167}, {"formula": "Y", "share_of_atoms": 0.167}], "energy_above_that_mixture_meV_per_atom": 100}, "notes_on_the_results": {"notes": ["DFT often gives a metal weak moments that the real one lacks, so this one's may not be real."]}, "run_times": {"relaxation_and_ground_state": ["The learned potential PET-MAD, first guess at the structure, which DFT may not use (12 atoms): 21 s on 4 vCPUs (AMD EPYC).", "r²SCAN single point, 5 runs (12 atoms): from 21 s (96 k-points, light settings) to 2.6 min (96 k-points, spin-polarised, light settings) on 4 vCPUs (AMD EPYC), summing to 6.7 min.", "r²SCAN single point, 13 runs (spin-polarised): from 18 s (12 atoms, 96 k-points, light settings) to 2.4 min (24 atoms, 48 k-points, light settings) on 16 vCPUs, summing to 14 min.", "r²SCAN relaxation, 2 runs (12 atoms, 120 k-points, spin-polarised): 36 s (4 steps) and 49 s (6 steps) on 16 vCPUs (AMD EPYC).", "r²SCAN single point with band energies (24 atoms, 140 k-points, bands at 100 k-points, spin-polarised): 2.6 min on 16 vCPUs (AMD EPYC).", "Together these used 5.3 vCPU-hours."]}}